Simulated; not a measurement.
{"formula": "ZnSeO3·H2O", "space_group": "P2_1/c", "property": "relaxed structure and formation energy", "method": {"name": "r²SCAN+rVV10", "program": "dft", "known_error": "On layered crystals in our tests, it missed measured formation enthalpies by 0.08 eV per atom and volumes by 1.9% on average. Its competing phases and elements may have used any of our builds. Put on one zero, their energies agreed within 0.13 meV per atom in nine of ten, but about one magnetic run in fifty ended in another state."}, "notes": ["A learned potential took the relaxation's first steps, and DFT finished it. No distortion of lower symmetry was looked for, except any that an order of spins or orbitals brings, so the crystal may be unstable against one.", "The hull is built from a list of measured and predicted phases of these elements, in the same method. Most of those were relaxed by a learned potential and then loosely by DFT, which in a few left the potential's cell as it was.", "The formation energy leaves out zero-point energy, which matters with so much hydrogen.", "A label such as H1 counts that element's sites, in the structure's order.", "The formation energy is relative to hcp Zn, H₂ molecules, trigonal Se and O₂ molecules.", "Our list of phases has no other structure of this formula, so none was compared.", "The gap in r²SCAN+rVV10 is typically 20 to 30% too narrow, by our tests."], "structure": {"cell": {"a": 4.746, "b": 12.821, "c": 7.254, "beta": 128.81}, "sites": [["Zn", "4e", 0.197, 0.2318, 0.3811], ["H", "4e", 0.2701, 0.6088, 0.9535], ["H", "4e", 0.442, 0.627, 0.2183], ["Se", "4e", 0.3792, 0.598, 0.614], ["O", "4e", 0.0435, 0.6286, 0.6215], ["O", "4e", 0.2663, 0.1764, 0.6677], ["O", "4e", 0.2932, 0.6718, 0.3833], ["O", "4e", 0.4993, 0.1101, 0.3863]], "relaxed_in": "r²SCAN+rVV10", "before_relaxation": {"source": "a calculated one from the Materials Project", "space_group": "P2_1/c", "cell": {"a": 4.859, "b": 13.806, "c": 7.345, "beta": 128.26}, "sites": [["Zn", "4e", 0.179, 0.2311, 0.3728], ["H", "4e", 0.2879, 0.6183, 0.9633], ["H", "4e", 0.4626, 0.632, 0.2287], ["Se", "4e", 0.3917, 0.6071, 0.6205], ["O", "4e", 0.0629, 0.6368, 0.6314], ["O", "4e", 0.2541, 0.1808, 0.6648], ["O", "4e", 0.3074, 0.6733, 0.3864], ["O", "4e", 0.4845, 0.1174, 0.3794]]}}, "values": {"formation_energy_eV_per_atom": -1.171, "energy_above_hull_meV_per_atom": 4, "cohesive_energy_eV_per_atom": 3.73, "band_gap_eV": 4.75, "gap_is_direct": false, "least_direct_gap_eV": 4.78, "density_g_per_cm3": 4.06, "volume_Å3_per_atom": 10.75, "magnetic_order": "none", "dimensions_of_bonding": 2, "is_polar": false, "nearest_neighbours_Å": {"H–O": 0.98, "Se–O": 1.67, "Zn–O": 2.02}, "neighbours": {"Zn": "6 O at 2.02 to 2.26 Å [ZnO₆ octahedron, uneven bonds, angles 71 to 101°]", "H1 and H2": "1 O at 0.98 Å, facing 1 O at 1.82 to 1.94 Å (O–H···O 144 to 172°)", "Se": "3 O (1 at 1.67 and 2 at 1.73 Å) [SeO₃ trigonal pyramid]", "O1": "1 Se at 1.67 Å and 1 Zn at 2.12 Å (Se–O–Zn 136°)", "O2 and O3": "1 Se at 1.73 Å and 2 Zn at 2.02 to 2.26 Å", "O4": "2 H at 0.98 Å (106° apart) and 1 Zn at 2.10 Å"}, "shortest_distances_of_other_pairs_Å": {"Zn–Zn": 3.66}, "lowest_mixture_of_other_formulas": [{"formula": "ZnSeO3·2H2O", "space_group": "P2_1/c", "share_of_atoms": 0.688, "formation_energy_eV_per_atom": -1.149, "structure_is_by_analogy": true}, {"formula": "ZnSeO3", "space_group": "Pbca", "share_of_atoms": 0.312, "formation_energy_eV_per_atom": -1.234, "structure_is_from": "the Materials Project"}], "energy_above_that_mixture_meV_per_atom": 4}, "measured": ["Measured: density 3.83 g/cm³ (monoclinic).", "Measured: density 3.886 g/cm³ (monoclinic, calculated from lattice parameters, X-ray density).", "Measured: formation enthalpy -931.01 kJ/mol for ZnSeO3(H2O) (single crystal, 298 K, solution calorimetry).", "Measured: formation enthalpy -943.9 kJ/mol for ZnSeO3(H2O) (298 K, approximate, derived from dissolution enthalpy, acid solution calorimetry)."], "notes_on_the_results": {"notes": ["Through its 6 O, Zn shares an edge with 1 Se, and corners with 4 Zn (Zn–O–Zn 124°) and 3 Se. Through its 3 O, Se shares an edge with 1 Zn, and corners with 3 Zn.", "The strongest bonds, judged by their lengths, form layers, and the shortest contact between those is H–Se at 3.04 Å. Between atoms other than H it is Se–O at 3.15 Å.", "The relaxed crystal is itself among the listed phases, one from the Materials Project, and the Materials Project or the COD lists a sample in its space group.", "No moments survive from a start with parallel spins.", "The band gap is indirect, from the zone-boundary point k = (0.5, 0, 0) to a point near k = (0.31, 0.01, −0.77). At their nearest, the two edges' k-points lie 0.26 Å⁻¹ apart. The least direct gap lies at a point near k = (0.4, 0, −0.8). Here k is in the reciprocal axes of the conventional cell."]}, "run_times": {"relaxation_and_ground_state": ["The learned potential PET-MAD, first guess at the structure, which DFT may not use (32 atoms): 15 s on 4 vCPUs (AMD EPYC).", "r²SCAN+rVV10 single point (32 atoms, 24 k-points, spin-polarised): 10 s on 16 vCPUs (AMD EPYC).", "r²SCAN+rVV10 relaxation, 2 runs (32 atoms): 19 s (112 k-points, 2 steps) and 25 s (24 k-points, 14 steps) on 16 vCPUs (AMD EPYC).", "r²SCAN+rVV10 single point with band energies, 3 runs (32 atoms, 30 k-points): from 11 s (bands at 27 k-points) to 18 s (bands at 99 k-points) on 16 vCPUs (AMD EPYC), summing to 43 s.", "Together these used 27 vCPU-minutes."]}}